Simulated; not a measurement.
{"formula": "FeRh4Zn2Sn", "space_group": "P4/mmm", "property": "band gap", "method": {"name": "HSE06, without phonons or spin–orbit coupling", "program": "dft", "known_error": "In our tests HSE06 closed several narrow gaps, of up to 0.3 eV, and an optical one of 0.75 eV. A zero can also be false where the real crystal has a lower symmetry."}, "notes": ["The remaining notes are on the crystal's structure and ground state.", "r²SCAN puts the magnetic metals Cr, Fe and Co too low in energy beside many of their compounds, so one that has been made can seem unstable, most of all where that element is among its competing phases.", "r²SCAN can give a metal moments that are too large, or that the real one lacks, and can choose the wrong order."], "structure": {"cell": {"a": 4.3, "c": 6.093}, "sites": [["Fe", "1a", 0, 0, 0], ["Rh", "4i", 0, 0.5, 0.2427], ["Zn", "1b", 0, 0, 0.5], ["Zn", "1c", 0.5, 0.5, 0], ["Sn", "1d", 0.5, 0.5, 0.5]], "relaxed_in": "r²SCAN", "starting_structure": "a calculated one from the Open Quantum Materials Database"}, "values": {"band_gap_eV": 0.0}, "ground_state": {"method": "r²SCAN", "program": "dft", "energy_above_hull_meV_per_atom": 8, "band_gap_eV": 0.0, "band_gap_with_spin_orbit_eV": 0.0, "magnetic_order": "ferromagnetic"}, "notes_on_the_results": {"notes": ["Neither spin has a gap at the Fermi level in HSE06."]}, "run_times": {"this_property": ["HSE06 single point with band energies (8 atoms, 245 k-points, bands at 12 k-points, spin-polarised): 11 min on 16 vCPUs (AMD EPYC).", "HSE06 single point, with its SCF unconverged, 2 runs (8 atoms, 245 k-points, spin-polarised): 67 s to 2.0 min each on 16 vCPUs (AMD EPYC).", "Together these used 3.6 vCPU-hours."]}}